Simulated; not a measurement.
{"formula": "Bi2Mo3O12", "space_group": "C2/c", "property": "band gap under pressure", "method": {"name": "r²SCAN, from cells of slightly less and more volume with the shape and atoms relaxed, at 0 K", "program": "dft", "known_error": "In our tests of r²SCAN on nine mostly stiff crystals without moments, the gap's dE/d ln V was on average 1.0 eV from the measured one and its dE/dP 7 meV per GPa, though a soft crystal's error per GPa can be many times that."}, "notes": ["The slopes leave out spin–orbit coupling, which can change them.", "The remaining notes are on the crystal's structure and ground state.", "With spin–orbit coupling a gap in r²SCAN is usually too narrow, so it needn't be nearer the real one than the gap without."], "caution": "The crystal's structure or ground state is in some doubt; see the notes after the results.", "values": {"gap_slope_with_pressure_meV_per_GPa": -101, "gap_slope_with_log_volume_eV": 4.54, "least_direct_gap_slope_with_log_volume_eV": 3.49, "hydrostatic_bulk_modulus_GPa": 45.0}, "structure": {"cell": {"a": 7.685, "b": 11.733, "c": 11.493, "beta": 108.81}, "sites": [["Bi", "8f", 0.1665, 0.1153, 0.093], ["Mo", "4e", 0, 0.8757, 0.25], ["Mo", "8f", 0.1449, 0.393, 0.5524], ["O", "8f", 0.0579, 0.4614, 0.9211], ["O", "8f", 0.0573, 0.2902, 0.4428], ["O", "8f", 0.1166, 0.2038, 0.8848], ["O", "8f", 0.1375, 0.0455, 0.4619], ["O", "8f", 0.1709, 0.0386, 0.7218], ["O", "8f", 0.2305, 0.3208, 0.6929]], "relaxed_in": "r²SCAN", "starting_structure": "a guess, made by putting other elements into another crystal's structure, and relaxing or resizing it with learned potentials"}, "ground_state": {"method": "r²SCAN", "program": "dft", "energy_above_hull_meV_per_atom": 0, "band_gap_eV": 2.96, "band_gap_with_spin_orbit_eV": 2.7, "magnetic_order": "none"}, "notes_on_the_results": {"notes": ["With 2% less and more volume (steps of 0.02 in ln V), and the shape and atoms relaxed, the pressure changes by +1.00 and −0.80 GPa, which is a bulk modulus of 45.0 GPa. Each 1% of volume changes a by 0.34%, b by 0.46% and c by 0.09%, and the angles too.", "The r²SCAN gap changes by −103 meV when squeezed and by +78 meV when stretched, so dE/d ln V is 4.54 eV and dE/dP is −100.9 meV per GPa.", "The least direct gap changes by −75 meV when squeezed and by +65 meV when stretched, so its dE/d ln V is 3.49 eV and its dE/dP is −77.7 meV per GPa.", "The remaining notes are on the crystal's structure and ground state.", "The ground state's band edges weren't searched for again with spin–orbit coupling, so its gap with that may be too wide.", "Without spin–orbit coupling, a wide gap in r²SCAN of an oxide of Bi is typically within about 10% of the measured edge of absorption."]}, "run_times": {"this_property": ["r²SCAN relaxation in a fixed cell, 9 runs (34 atoms, 96 k-points): from 22 s (1 step) to 76 s (7 steps) on 16 vCPUs (AMD EPYC), summing to 8.8 min.", "r²SCAN single point with band energies, 3 runs (34 atoms, bands at 52 k-points): from 18 s (24 k-points) to 22 s (18 k-points) on 16 vCPUs (AMD EPYC), summing to 59 s.", "Together these used 2.6 vCPU-hours."]}}